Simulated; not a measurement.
{"material": "amorphous Al₃₅Hf₂₄Si₂₄Zr₁₇ oxynitride with 9% N", "nominal_atomic_percent": {"Al": 12.74, "Hf": 8.74, "N": 5.72, "O": 57.87, "Si": 8.74, "Zr": 6.19}, "how_its_cells_were_made": "The learned potential PET-MAD-S 1.6 cooled 6 melts of about 99 atoms (starting temperature 4000 to 4400 K) at 87 to 96 K/ps, with its pressure corrected to DFT's, to 45% of their starting temperature, and then to 300 K in a few ps. VASP, in r²SCAN+rVV10 without spin, then relaxed each glass's atoms and volume at 0 K. Springs kept the hot anions from pairing. So fast a quench leaves more disorder than a real glass has, and the composition may really crystallise or unmix.", "cell": "Number 5 of 6. One cell's values scatter about the glass's.", "atoms_in_the_cell": {"Al": 12, "Hf": 9, "N": 6, "O": 57, "Si": 9, "Zr": 6}, "structure": {"method": "A learned potential's quench, last relaxed in r²SCAN+rVV10 by our DFT code.", "cubic_cell_side_angstrom": 10.647, "positions_angstrom": {"Al": [[2.5, 2.69, 10.35], [8.5, 2.52, 0.25], [6.2, 10.17, 6.03], [7.69, 10.49, 1.27], [4.68, 5.86, 4.36], [8.79, 9.82, 4.2], [4.74, 9.25, 1.01], [3.26, 8.94, 5.81], [7.53, 1.87, 4.44], [6.97, 2.82, 6.7], [0.18, 3.57, 2.5], [2.97, 7.99, 3.25]], "Hf": [[10.55, 5.11, 10.4], [6.36, 8.24, 3.66], [10.5, 2.32, 5.46], [1.36, 0.01, 8.6], [1.98, 0.12, 3.08], [1.5, 8.43, 0.6], [4.11, 9.39, 8.32], [3.1, 2.76, 4.56], [5.48, 6.7, 10.63]], "N": [[4.41, 5.7, 8.85], [9.07, 0.99, 1.03], [3.16, 9.22, 1.87], [1.16, 1.45, 10.22], [10.54, 7.16, 10.47], [3.71, 1.27, 3.28]], "O": [[4.41, 7.86, 4.56], [3.82, 7.72, 7.17], [1.78, 6.15, 8.16], [6.24, 9.65, 7.87], [2.2, 9.58, 7.15], [4.97, 8.58, 10.02], [1.48, 1.4, 4.72], [6.28, 6.84, 7.22], [3.64, 2.48, 6.47], [0.85, 5.0, 1.62], [6.64, 1.21, 5.81], [7.32, 4.43, 2.46], [1.23, 7.57, 2.63], [4.48, 10.08, 6.34], [8.51, 0.04, 8.01], [8.23, 8.19, 9.05], [1.83, 3.85, 3.48], [2.86, 6.64, 0.14], [5.75, 7.88, 1.7], [0.79, 3.84, 6.23], [8.92, 5.6, 6.07], [0.84, 6.75, 5.1], [0.68, 10.13, 1.46], [9.01, 0.91, 4.42], [3.84, 3.04, 9.16], [4.95, 4.99, 0.82], [7.19, 10.13, 10.31], [5.65, 0.04, 1.52], [3.41, 3.04, 1.16], [10.55, 9.52, 9.36], [6.99, 5.76, 9.82], [7.87, 9.45, 2.69], [4.32, 5.41, 6.01], [5.79, 2.21, 8.0], [8.74, 2.39, 6.72], [3.56, 6.31, 3.01], [6.44, 6.29, 4.17], [0.11, 1.19, 7.39], [6.44, 1.73, 3.06], [1.91, 4.43, 9.99], [9.73, 3.55, 3.92], [6.72, 2.89, 0.22], [4.5, 4.1, 3.62], [0.72, 1.85, 2.2], [2.32, 9.27, 4.38], [9.56, 3.76, 0.93], [3.52, 0.7, 8.55], [9.42, 6.58, 3.41], [7.19, 3.5, 5.05], [5.57, 10.1, 4.06], [7.49, 9.1, 5.25], [9.72, 5.03, 8.61], [10.28, 8.98, 4.17], [8.93, 2.37, 9.24], [9.98, 7.4, 7.66], [2.5, 9.28, 9.73], [6.98, 4.29, 7.73]], "Si": [[4.73, 6.36, 7.25], [2.76, 5.75, 9.36], [0.09, 7.46, 3.83], [4.17, 2.04, 7.89], [9.25, 1.48, 7.98], [9.93, 8.04, 9.16], [5.21, 0.6, 3.02], [0.13, 0.97, 0.91], [7.54, 9.69, 8.84]], "Zr": [[8.24, 5.12, 4.16], [5.84, 3.95, 9.34], [8.05, 6.13, 7.85], [5.75, 3.51, 2.03], [2.81, 4.84, 1.88], [0.35, 5.74, 6.76]]}}, "density": {"method": "The volume that VASP's r²SCAN+rVV10 gave after the learned potential's quench.", "known_error": "It was 4% from the measured density (root mean square) in 45 oxide glasses and dense films.", "g_per_cm3": 5.13}, "thermal_conductivity": {"method": "Calculated by the harmonic theory of Allen and Feldman, in r²SCAN+rVV10 without spin, by our plane-wave PAW DFT code. That relaxed the cell's atoms again at its volume, to 0.003 eV/Å, and found its force constants by perturbation theory, at 500 eV and Γ. They were interpolated to 4×4×4 wavevectors, with the long-ranged forces of the Born charges. A mode's diffusivity sums its couplings to the others by the heat flux, and we gave that sum's delta function a Gaussian's standard deviation of 1.4 meV, which is four spacings of the lower half of the modes. The modes have Bose–Einstein statistics, and the structure is frozen at every temperature. Anharmonicity, the long free paths of sound waves, any electrons' heat and a film's interfaces are left out.", "known_error": "It usually reads low, and it failed its check on films. For about 55 bulk oxide glasses at room temperature, it gave a median 0.8 of the measured value, and 0.65 to 1.1 for eight in ten. About a quarter of those were measured as diffusivities, which we multiplied by our own heat capacities. For 19 oxide and nitride films the median was 0.8 too, but that range was 0.5 to 1.6, and it predicted the changes between one laboratory's films no better than assuming none. In–Zn and In–Ga–Zn oxides read 0.45 to 0.75, and no oxide of Hf or Zr could be checked. Other temperatures are nearly unchecked, and the cold values can be much lower still, as Si₃N₄'s was at 100 K.", "at_300_k_w_per_m_k": 0.806, "along_x_y_and_z_at_300_k_w_per_m_k": [0.793, 0.774, 0.85], "by_temperature_w_per_m_k": {"100 K": 0.36, "150 K": 0.52, "200 K": 0.643, "250 K": 0.736, "300 K": 0.806, "400 K": 0.897, "500 K": 0.95, "600 K": 0.983}}, "dielectric_response": {"method": "Perturbation theory in r²SCAN+rVV10 by our DFT code, on a shifted 2×2×2 mesh, with the ions' part from the harmonic modes at Γ. One soft mode can dominate that part in a cell.", "known_error": "These weren't themselves checked against measurements. In 356 oxide cells both constants were a median 2% above those of a method in VASP, whose static constant erred by about 25% against measured oxides. That one was 1.6 to 1.8 times too high for five of nine films with much La or Zr, and only 0.4 to 0.6 of the four highest measured constants, those of Nb₂O₅, SrTa₂O₆, LaLuO₃ and a bismuth borate.", "electronic_dielectric_constant": 3.57, "static_dielectric_constant": 12.4, "mean_born_charges_e": {"Al": 2.88, "Hf": 4.73, "N": -2.45, "O": -2.15, "Si": 3.41, "Zr": 4.87}}, "run_times": ["r²SCAN+rVV10 relaxation, perturbation theory with a field and Allen–Feldman sums in our DFT code (99 atoms): 499 s on 16 vCPUs (AMD EPYC)."]}